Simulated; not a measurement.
{"formula": "CdZn3O4", "space_group": "Pmn2_1", "property": "point defect", "of": {"defect": "Li on Cd's site"}, "method": {"name": "HSE06 supercell at one k-point, with the atoms held where r²SCAN left them after a search in PBEsol, and corrected for its size", "program": "VASP 6.6.1, with our DFT code for the band gap and the permittivities, and pydefect 0.10.1 for the correction", "known_error": "Only two deep acceptors' levels were checked, which were 0.06 and 0.13 eV deeper than measured; it binds localised holes less deeply than our study in r²SCAN, by up to 2 eV in the widest gaps."}, "notes": ["Charges from +1 to −1 were calculated, in a supercell of 64 atoms whose images lie 10.3 Å apart. There, at one mean-value k-point, away from Γ, VASP relaxed nine defect structures with PBEsol, and then, with r²SCAN, the best at each charge that the defect held. A relaxation stops, often at its first step in the second functional, once it is predicted to gain under 4 meV more in the first or 8 meV in the second, and that gain is counted. One that runs out of steps may have up to 50 meV left. The size correction (after Kumagai and Oba) uses a static permittivity of 9.7 to 10.6 by axis.", "Only the nearest neighbours are listed, so longer bonds may be left out.", "The remaining notes are on the crystal's structure and ground state.", "The gap of an oxide of Zn, Cd, In or tetravalent Sn in r²SCAN is often half the real one."], "caution": "Some of these results are doubtful; see the notes after them.", "structure": {"cell": {"a": 6.657, "b": 5.757, "c": 5.338}, "sites": [["Cd", "2a", 0, 0.1637, 0], ["Zn", "2a", 0, 0.8226, 0.4986], ["Zn", "4b", 0.2486, 0.3361, 0.5005], ["O", "2a", 0, 0.1585, 0.583], ["O", "2a", 0, 0.8025, 0.129], ["O", "4b", 0.2325, 0.6545, 0.6319]], "relaxed_in": "r²SCAN", "starting_structure": "a calculated one from the Alexandria database"}, "values": {"host_band_gap_eV": 1.99, "stable_charges": [0, -1], "further_charges_may_be_stable": true, "transition_levels": [{"charges": "0/-1", "above_valence_band_eV": null, "below_conduction_band_eV": null}]}, "ground_state": {"method": "r²SCAN", "program": "our DFT code", "energy_above_hull_meV_per_atom": 25, "magnetic_order": "none"}, "notes_on_the_results": {"notes": ["VASP then ran HSE06 on two of the defect's structures and on the perfect cell, with the atoms held. Those are the states that were stable in r²SCAN or might become so, and the hybrid hasn't tested any other charge. The valence-band top is the perfect cell's highest level, moved by r²SCAN's step from its k-point to the true top, and the gap of 2.0 eV is HSE06's by our DFT code.", "As the Fermi level rises through the gap, the defect's charge goes from 0 to −1. (0/−1) isn't settled: at a charge of 0, the study in r²SCAN, with self-interaction taken out, traps its hole, and the hybrid binds it less than that study does, and by under 0.6 eV if at all, on a structure from that study. It isn't known whether the defect can turn positive.", "Counting from the valence-band top, the study from r²SCAN's energies, in the same gap, has (0/−1) at 0.36 eV. That study's energy at a charge of 0 isn't plain r²SCAN's, whose self-interaction tends to spread a carrier. The trapped hole's energy is taken from its orbital, as calculated in the same structure without that carrier.", "At a charge of −1, it has 4 O at 2.01 to 2.11 Å, where Cd had 4 O at 2.18 to 2.23 Å.", "With self-interaction taken out, the study in r²SCAN traps a hole 0.36 eV from the valence-band top, at a charge of 0. Methods can differ by half an eV or more on such a carrier, even on one structure.", "These further numbers aren't settled. A state at a charge of 0 isn't counted, since a carrier is bound less than in r²SCAN with its self-interaction taken out. If it is counted, then by HSE06's own states, at 0 and −1, (0/−1) lies 0.19 eV above the valence-band top. The energy of so spread a hole depends on the cell. At its one k-point, the perfect crystal's highest filled level lies 0.11 eV below the valence-band top, and the hole gains up to 0.16 eV by exchange with itself.", "No starting structure put a second hole into the first one's distortion, so a state with two may lie lower than any here, which would deepen its level or add one.", "The remaining notes are on the crystal's structure and ground state.", "Learned potentials relaxed some other structures of this formula and put them higher, and DFT didn't calculate them, so one may still be lower."]}, "run_times": {"this_property": ["Our DFT code, r²SCAN single point (16 atoms, 48 k-points): 13 s on 4 vCPUs (Intel Xeon).", "Our DFT code, HSE06 single point (16 atoms, 90 k-points): 2.0 min on 16 vCPUs (Intel Xeon).", "Our DFT code, r²SCAN single point with band energies (16 atoms, 108 k-points, bands at 4 k-points): 26 s on 4 vCPUs (Intel Xeon).", "Our DFT code, r²SCAN DFPT Γ-point phonons, permittivity and Born charges with their ground state (16 atoms, 200 k-points, 990-point k-mesh for the density and further k-points of its own for the field's response): 4.9 min on 16 vCPUs (AMD EPYC).", "pydefect, finite-size charge corrections, 15 runs: 1 to 3 s each on 4 vCPUs (AMD EPYC), summing to 31 s.", "Its runs, timed or not, include those on the perfect crystal, and the semilocal search for the defect's structures."]}}